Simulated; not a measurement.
{"formula": "Pb5Cu(SeO3)4Cl4", "space_group": "C2/c", "property": "a calculation that gave no result", "of": {"calculation": "magnetocrystalline anisotropy", "settings": {"functional": "r2SCAN", "self-consistent": false}}, "method": {"name": "magnetocrystalline anisotropy, for the crystal as relaxed in r²SCAN+U (U = 3 eV on Cu)", "program": "dft"}, "notes": ["The remaining notes are on the crystal's structure and ground state.", "In our tests on ten oxides and oxychlorides of divalent Cu, the gap in r²SCAN with a U missed measured ones by 0.4 eV on average, and was from 1.0 too narrow to 0.4 too wide.", "r²SCAN+U can choose the wrong magnetic order, or give one to a crystal that really has none.", "Where Cu is beyond divalent, the gap and the moments can be false: r²SCAN with a U gave both to LaCuO₃, whose films are paramagnetic metals (Wang et al., arXiv:2504.07369, 2025)."], "structure": {"cell": {"a": 24.915, "b": 5.452, "c": 14.184, "beta": 102.11}, "sites": [["Pb", "4e", 0, 0.0643, 0.25], ["Pb", "8f", 0.1082, 0.4327, 0.6772], ["Pb", "8f", 0.2311, 0.016, 0.1309], ["Cu", "4a", 0, 0, 0], ["Se", "8f", 0.0444, 0.4873, 0.917], ["Se", "8f", 0.1654, 0.0093, 0.3256], ["Cl", "8f", 0.1096, 0.021, 0.5384], ["Cl", "8f", 0.2065, 0.4972, 0.0383], ["O", "8f", -0.0003, 0.2402, 0.8913], ["O", "8f", 0.0056, 0.2871, 0.0888], ["O", "8f", 0.0618, 0.4569, 0.3108], ["O", "8f", 0.1006, 0.0497, 0.7647], ["O", "8f", 0.1857, 0.2528, 0.2658], ["O", "8f", 0.1959, 0.2233, 0.7712]], "relaxed_in": "r²SCAN+U (U = 3 eV on Cu)", "starting_structure": "a measured one from the Crystallography Open Database"}, "ground_state": {"method": "r²SCAN+U", "program": "dft", "energy_above_hull_meV_per_atom": 0, "magnetic_order": "antiferromagnetic"}, "notes_on_the_results": {"notes": ["The anisotropy is not settled, since second variation couldn't be solved, and self-consistent runs alone aren't made for an order of so low a symmetry. The finest k-mesh has 8 points, with a smearing of 0.05 eV."]}, "run_times": {"this_calculation": ["r²SCAN single point with force-theorem magnetic anisotropy, stopped by an error (104 atoms, 8 k-points, spin-polarised): 16 min on 16 vCPUs (AMD EPYC).", "r²SCAN single point (104 atoms, 8 k-points, spin-polarised): 4.5 min on 16 vCPUs (Intel Xeon).", "pymatgen, Ewald sums of magnetic dipoles: 1 s on 4 vCPUs (AMD EPYC).", "Together these used 5.4 vCPU-hours."]}}